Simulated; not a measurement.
{"formula": "Sr2InF7", "space_group": "P2_1/c", "property": "effective masses", "method": {"name": "r²SCAN without spin–orbit coupling or phonons, as the bare bands' conductivity masses, averaged over each edge's carriers at 300 K", "program": "The DFT code and BoltzTraP2 26.3.1", "known_error": "We have no test on bands as narrow as its holes', whose masses depend strongly on the functional, and whose real carriers often hop as small polarons, while in our tests the electrons' masses of 12 semiconductors were 8% off HSE06's."}, "notes": ["A carrier's mass is the harmonic mean over directions.", "The distance to the next band is the least at one k-point, among the states within 0.1 eV of the edge.", "A density-of-states mass gives the effective density of states at 300 K, and can lie under the conductivity mass where a band isn't parabolic.", "Values are capped at 50 mₑ. A heavier mass is only rough, and the interpolation's noise can make it far too light.", "Coordinates of k are in the reciprocal axes of the conventional cell.", "The remaining notes are on the crystal's structure and ground state.", "The gap of a halide in r²SCAN is typically 25 to 35% too narrow, by our tests."], "caution": "Some of these results are doubtful; see the notes after them.", "values": {"electron_mass_mₑ": 0.62, "electron_masses_by_direction_mₑ": {"at 6° from the normal to the ab plane": 0.66, "across that direction": 0.6}, "electron_density_of_states_mass_mₑ": 0.61, "effective_density_of_conduction_states_at_300_K_per_cm3": 1.2e+19, "conduction_bottom_at": "Γ", "distance_to_the_next_conduction_band_eV": 0.68, "hole_mass_mₑ": "over 50", "hole_masses_by_direction_mₑ": {"along b": "over 50", "at 18° from the normal to the ab plane": "over 50", "at 18° from a": "over 50"}, "hole_density_of_states_mass_mₑ": 26, "effective_density_of_valence_states_at_300_K_per_cm3": 3.4e+21, "valence_top_at": "near k = (0.28, 0, 0.05)", "distance_to_the_next_valence_band_eV": 0.0}, "structure": {"cell": {"a": 5.46, "b": 12.288, "c": 8.302, "beta": 90.65}, "sites": [["Sr", "4e", 0.2366, 0.0622, 0.3244], ["Sr", "4e", 0.2359, 0.7211, 0.4457], ["In", "4e", 0.2795, 0.1251, 0.7874], ["F", "4e", 0.0126, 0.2448, 0.3065], ["F", "4e", 0.0139, 0.1043, 0.5899], ["F", "4e", 0.2003, 0.5419, 0.2879], ["F", "4e", 0.2079, 0.1414, 0.0348], ["F", "4e", 0.368, 0.5729, 0.6256], ["F", "4e", 0.4941, 0.1042, 0.5745], ["F", "4e", 0.4947, 0.229, 0.2981]], "relaxed_in": "r²SCAN", "starting_structure": "a measured one from the Crystallography Open Database"}, "ground_state": {"method": "r²SCAN", "program": "dft", "energy_above_hull_meV_per_atom": 0, "magnetic_order": "none"}, "notes_on_the_results": {"notes": ["Holes, whose edge lies at a point near k = (0.28, 0, 0.05): 55 mₑ along b, 83 at 18° from the normal to the ab plane and 90 at 18° from a, with a harmonic mean of 72. Their density-of-states mass, with all bands and valleys, is 26.2 mₑ. At the edge's own wavevector, the next band lies 0.03 eV lower. Among the states within 0.1 eV of the edge, that vertical distance falls to zero.", "A check of the slopes at some points suggests that the interpolation makes the holes about 9% too heavy."]}, "run_times": {"this_property": ["r²SCAN single point with band energies, 7 runs (40 atoms, 24 k-points): from 11 s (bands at 1 k-point) to 70 s (bands at 136 k-points) on 16 vCPUs (AMD EPYC), summing to 4.7 min.", "BoltzTraP2, band interpolation and Boltzmann transport (40 atoms, 22 bands, 373 irreducible k-points): 19 s on 4 vCPUs (AMD EPYC).", "Together these used 76 vCPU-minutes."]}}